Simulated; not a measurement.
{"formula": "Zn8TeSe7", "space_group": "F-43m", "property": "point defect", "of": {"defect": "F on Te's site"}, "method": {"name": "r²SCAN supercell at one k-point, searched from several starting structures in PBEsol, corrected for its size, and set against HSE06's band edges, with the energies of the states that are stable or nearly so from a larger supercell of 128 atoms", "program": "VASP 6.6.1, with our DFT code for the band edges and the permittivity, and pydefect 0.10.1 for the correction", "known_error": "Twenty donors' levels were 0.15 eV from measured ones on average, but the seven deeper than 0.1 eV were 0.4 off and the worst 1.4; formation energies were 0.5 eV off for Schottky and Frenkel pairs, nearly all in halides, and a like calculation of neutral oxygen vacancies was 0.8 eV off; those tests had no larger supercell."}, "notes": ["Charges from +1 to −1 were calculated, in a supercell of 64 atoms whose images lie 11.4 Å apart. There, at one mean-value k-point, away from Γ, VASP relaxed ten defect structures with PBEsol, and then, with r²SCAN, the best at each charge that the defect held. A relaxation stops, often at its first step in the second functional, once it is predicted to gain under 4 meV more in the first or 8 meV in the second, and that gain is counted. One that runs out of steps may have up to 50 meV left. The size correction (after Kumagai and Oba) uses a static permittivity of 9.7.", "Only the nearest neighbours are listed, so longer bonds may be left out.", "The remaining notes are on the crystal's structure and ground state.", "The gap in r²SCAN is typically 20 to 30% too narrow, by our tests.", "With spin–orbit coupling a gap in r²SCAN is usually too narrow, so it needn't be nearer the real one than the gap without."], "structure": {"cell": {"a": 11.449}, "sites": [["Zn", "16e", 0.1299, 0.1299, 0.1299], ["Zn", "16e", 0.6247, 0.6247, 0.6247], ["Te", "4a", 0, 0, 0], ["Se", "4b", 0.5, 0.5, 0.5], ["Se", "24g", 0.5005, 0.25, 0.25]], "relaxed_in": "r²SCAN", "starting_structure": "an ordered model of a disordered alloy, made by putting other elements into a structure from the Materials Project or the Crystallography Open Database and relaxing it with the learned potential PET-OMat"}, "values": {"host_band_gap_eV": 2.12, "stable_charges": [1, -1], "transition_levels": [{"charges": "+1/-1", "above_valence_band_eV": 1.76, "below_conduction_band_eV": 0.37}], "formation_energy_with_fermi_level_at_valence_band_top_eV": {"+1": -0.2, "-1": 3.31}, "formation_energy_with_fermi_level_in_mid_gap_eV": 0.86, "growth_for_these_energies": {"favours_the_defect": "most", "chemical_potentials_from_elements_at_0_K_eV": {"F": -3.89, "Te": -1.14}, "in_equilibrium_with": ["the phases into which the crystal would decompose, in its place", "elemental Zn", "solid ZnSe from the Materials Project", "solid ZnF₂ from the Materials Project"]}}, "ground_state": {"method": "r²SCAN", "program": "our DFT code", "energy_above_hull_meV_per_atom": 13, "magnetic_order": "none"}, "notes_on_the_results": {"notes": ["Aligned by the mean electrostatic potential, HSE06's valence-band top lies 0.31 eV below r²SCAN's, and its conduction-band bottom 0.21 eV above r²SCAN's, whose gap is 1.60 eV with the supercell's settings. These values leave out spin–orbit coupling, which narrows the ground state's gap by 0.16 eV. Unless it is said below, a deep level stays put while those edges move, so its depth changes by that edge's shift.", "With r²SCAN, VASP also relaxed the states that are stable or nearly so in a larger supercell, of 128 atoms whose images lie 16.2 Å apart, and corrected them likewise. That changed their energies by +0.02 eV at +1, −0.05 eV at 0 and −0.06 eV at −1. The results include those changes, while the structures and any other state's energy are the first cell's. Counting from the valence-band top, the first cell alone gave (+1/−1) at 1.80 eV.", "The level (+1/−1) takes more than one electron at once (negative U), and there the charge 0 lies 0.35 eV higher by a hydrogen-like estimate.", "At a charge of +1, it has 2 Zn at 2.02 Å, where Te had 4 Zn at 2.58 Å, and lies 0.6 Å off the site. At a charge of −1, it has 3 Zn at 1.99 to 2.76 Å, where Te had 4 Zn at 2.58 Å, and lies 1.1 Å off the site, and 2 Zn atoms have moved 0.8 to 1.0 Å towards the defect's site.", "These energies put the crystal 13 meV per atom above its competing phases of other formulas, which is within the functional's error, so it is taken as level with them, which narrows the chemical potentials' range or fixes them.", "F₂ is taken as no richer than at 1000 K and 1 bar, and all else is at 0 K. With the Fermi level less than 0.20 eV above the valence-band top its energy is below zero, so it would form until it had pushed the Fermi level back."]}, "run_times": {"this_property": ["Our DFT code, r²SCAN single point (16 atoms, 3×3×3 k-mesh): 9 s on 4 vCPUs (Intel Xeon 6975P-C).", "Our DFT code, HSE06 single point with band energies (16 atoms, 3×3×3 k-mesh, bands at 1 k-point): 46 s on 16 vCPUs (AMD EPYC).", "Our DFT code, r²SCAN single point with band energies (16 atoms, 4×4×4 k-mesh, bands at 4 k-points): 11 s on 4 vCPUs (AMD EPYC).", "Our DFT code, r²SCAN DFPT Γ-point phonons, permittivity and Born charges with their ground state (16 atoms, 4×4×4 k-mesh, 4×4×4 k-mesh for the density and further k-points of its own for the field's response): 81 s on 16 vCPUs (AMD EPYC).", "pydefect, finite-size charge corrections, 11 runs: 2 to 3 s each on 4 vCPUs (AMD EPYC), summing to 24 s.", "Its runs, timed or not, include those on the perfect crystal, and any on an element, but not those behind its hull of competing phases."]}}